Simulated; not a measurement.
{"formula": "La2Ni4IrGe3", "space_group": "P-4m2", "property": "Bader charges", "method": {"name": "r²SCAN, with Bader's analysis of the density", "program": "our DFT code", "known_error": "In our tests on over 100 crystals, our DFT code's and VASP's mean charges of an element differed by 0.01 e in the median, and by about 0.3 e at most, in perchlorates, where our DFT code's match a calculation with all the electrons."}, "notes": ["Sites are numbered by element in the order of the structure's list, and are given only where an element's atoms differ by 0.05 e or more.", "A Bader charge is not an oxidation state: in a salt it's usually smaller, and in an alloy it also counts how the atoms share the space.", "Our own script averages the atoms' charges, and gives any maximum of the density on a bond between two like atoms of a non-metal or metalloid to those atoms.", "Electrons between the atoms, as in an electride, count as an atom's unless the density has a maximum there.", "The values leave out spin–orbit coupling."], "caution": "The crystal's structure or ground state is in some doubt; see the notes after the results.", "structure": {"cell": {"a": 4.154, "c": 9.881}, "sites": [["La", "2g", 0, 0.5, 0.2511], ["Ni", "1a", 0, 0, 0], ["Ni", "1b", 0.5, 0.5, 0], ["Ni", "2g", 0, 0.5, 0.6321], ["Ir", "1c", 0.5, 0.5, 0.5], ["Ge", "1d", 0, 0, 0.5], ["Ge", "2g", 0, 0.5, 0.8789]], "relaxed_in": "r²SCAN", "starting_structure": "a calculated one from the Alexandria database"}, "values": {"mean_charges_e": {"La": 1.56, "Ni": -0.31, "Ir": -0.89, "Ge": -0.34}, "charges_of_unlike_sites_e": {"Ge1": -0.14, "Ge2": -0.43}, "mean_basin_volumes_Å3": {"La": 20.2, "Ni": 14.0, "Ir": 20.9, "Ge": 17.7}}, "ground_state": {"method": "r²SCAN", "program": "our DFT code", "energy_above_hull_meV_per_atom": 78, "magnetic_order": "ferromagnetic", "kind_of_order_is_decided_in_this_method": false}, "notes_on_the_results": {"notes": ["The remaining notes are on the crystal's structure and ground state.", "The magnetic order is undecided, since the lowest states are too close to rank with confidence. DFT often gives a metal weak moments that the real one lacks, so this one's may not be real."]}, "run_times": {"this_property": ["Our DFT code, r²SCAN single point with Bader charges (10 atoms, 576 k-points, spin-polarised): 64 s on 16 vCPUs (AMD EPYC)."]}}